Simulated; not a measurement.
{"formula": "YSc2AlC", "space_group": "P4/mmm", "property": "surface energy and work function", "of": {"face": "(1 0 1)", "termination": "half a plane of YSc, with ScAlC at 1.66 Å beneath it as cut"}, "method": {"name": "r²SCAN on a slab", "program": "dft", "known_error": "In our r²SCAN tests, work functions were 0.2 eV too low on average and up to 0.7 (37 faces of 16 crystals), and five elements' mean surface energies within 21% of measurement; compounds' are untested."}, "notes": ["The surface stress is rough: in our test on one face of a metal, it went from 0.8 to 1.9 N/m with the mesh and the thickness.", "The cut leaves half of one plane on each side, and a face that ends in a whole plane can have very different values.", "The cut breaks 19.9 Y–Sc (3.32 Å), 13.3 Sc–Al (3.32 Å), 6.6 Sc–Sc (3.21 Å), 6.6 Y–Al (3.21 Å), 3.3 Sc–C (2.27 Å) and 3.3 Y–C (2.42 Å) bonds per nm², for the two new faces together.", "The slab is bare and stoichiometric. A learned potential (PET-OMat) chose its cut and starting positions, from which r²SCAN relaxed it. A reconstruction may have been missed, and no other thickness was tried."], "caution": "The crystal's structure or ground state is in some doubt; see the notes after the results.", "values": {"surface_energy_J_per_m2": 1.8, "work_function_eV": 2.21, "tensile_surface_stress_averaged_over_directions_N_per_m": 1.5, "outer_atoms_move_out_from_slab_middle_A": {"Y": -0.32, "Sc": -0.49}}, "structure": {"cell": {"a": 4.542, "c": 4.837}, "sites": [["Y", "1a", 0, 0, 0], ["Sc", "2e", 0, 0.5, 0.5], ["Al", "1c", 0.5, 0.5, 0], ["C", "1b", 0, 0, 0.5]], "relaxed_in": "r²SCAN", "starting_structure": "a calculated one from the Alexandria database", "slab": {"atoms": 50, "thickness_A": 16.6, "surface_cell": {"a": 6.63, "b": 9.08, "gamma": 90.0}}}, "ground_state": {"method": "r²SCAN", "program": "dft", "energy_above_hull_meV_per_atom": 25, "magnetic_order": "none"}, "notes_on_the_results": {"notes": ["Another cut of this face gives 2.02 J/m², as the mean of its two sides.", "The remaining notes are on the crystal's structure and ground state.", "The ground state's bands, in r²SCAN, touch or overlap only slightly, and that functional can close a real gap."]}, "run_times": {"this_property": ["The learned potential PET-OMat, first guess at the structure, which DFT may not use (5 atoms): 12 s on 4 vCPUs (AMD EPYC).", "The learned potential PET-OMat, screening and relaxations of candidate slabs, 3 runs (at most 112 atoms): from 41 s (1 face) to 3.5 min (12 faces) on 16 vCPUs, summing to 5.1 min.", "r²SCAN relaxation in a fixed cell, 4 runs (cell with vacuum): from 26 s (15 atoms, 64 k-points, 4 steps) to 1.7 min (50 atoms, 24 k-points, 8 steps) on 16 vCPUs (Intel Xeon), summing to 3.8 min.", "r²SCAN single point, 4 runs: from 18 s (5 atoms, 2,016 k-points) to 61 s (15 atoms, 144 k-points, cell with vacuum) on 4 vCPUs (Intel Xeon), summing to 2.6 min.", "r²SCAN single point, 4 runs: from 25 s (15 atoms, 144 k-points, cell with vacuum) to 75 s (50 atoms, 54 k-points, cell with vacuum) on 16 vCPUs (Intel Xeon), summing to 3.5 min.", "Together these used 3.5 vCPU-hours.", "These runs were for 4 cuts of its faces together."]}}